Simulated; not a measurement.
{"material": "A free film of tetragonal (P4₂/nmc) HfO2 with (001) faces, 3 layers of cations thick, at its crystal's own lattice, bare", "series": ["A free film of tetragonal (P4₂/nmc) HfO2 with (001) faces, at its crystal's own lattice, bare. What changes is the thickness.", "A free film of HfO2 with faces that come from the fluorite cube's {100}, 3 layers of cations thick, at its crystal's own lattice, bare. What changes is the phase and its face.", "A free film of a compound in the phase tetragonal (P4₂/nmc) with (001) faces, 3 layers of cations thick, at its crystal's own lattice, bare. What changes is the compound."], "method": "Plane-wave PAW DFT in VASP 6.6.1, with static nuclei and a 600 eV cutoff, on a neutral periodic film of Hf6O12 with 14 Å of vacuum and a dipole correction. It was cut from the crystal's r²SCAN+rVV10 structure (indexed on a cell of 3.565, 3.565 and 5.157 Å at 90.0°, 90.0° and 90.0°), with a face of 5.042 × 5.042 Å at 90.0°. Energies are on a 2×2 k-mesh that is shifted off Γ. Levels are on a 2×2 one with Γ, which can miss a band's edge, and so are HSE06's energies, as differences from r²SCAN+rVV10's. One-shot HSE06 is HSE06's energy and levels on r²SCAN+rVV10's orbitals, without self-consistency. There is no vibrational energy, substrate or electrode. The learned potential PET-MAD, with an electrostatic term of ours, relaxed 153 arrangements of a face on 1 cut between the layers of cations, with the inside held, and then 24 whole films. It also relaxed 3 starts made from the forms that like films take at another thickness or strain, in a smaller cell or in a like compound. With steps from PET-MAD, r²SCAN+rVV10 relaxed 3 structures, and this is the lowest that keeps the phase. The others ended -0.06 and -0.08 eV from it. No larger cell was searched, and no other phase unless this film or a like one fell into it. It was held to the symmetry that it was cut with. The other functionals' values are single points on that structure and on its crystal's. By our own marks, a film keeps its phase if at most a twentieth of its middle layers' bonds break, as few are new, and as vectors they lie within 0.3 Å of the crystal's on average, and keep 40% of the differences between their lengths. A bond that moves by over 1.2 Å counts as broken.", "known_errors": ["r²SCAN+rVV10's bare surface energies, as means over Wulff shapes, against 17 measured on oxides, nearly all by calorimetry on powders: 28% off on average (our mark is 25%), and 7 are too large in size; the changes between them are 79% off (mark 50%), and 37 of 49 go the right way. This missed our marks. The measurements disagree too: monoclinic ZrO2 has 3.45 J/m² by its heat of solution (Radha et al., 2009), and 1.93 by that of adsorbing water (Drazin and Castro, 2015).", "r²SCAN+rVV10's shifts of the outer atoms, against 18 from diffraction on TiO2, Al2O3, MgO and ZnO: 64% off on average (our mark is 40%), and 12 are too large in size; 16 of 18 have the right sign. This missed our marks.", "The crystals' ionisation energies in HSE06, one-shot or self-consistent, against 9 from photoemission on oxides and GaN: 7% off on average (our mark is 10%), and 3 are too large in size; the changes between them are 71% off (mark 50%), and 24 of 27 go the right way. This missed our marks.", "A search with twice the effort, from another seed, found a lower form, by over 0.02 J/m², in 0 of 40 bare films that keep their phase. The largest gain was 0.00 J/m², or 0% of their mean surface energy.", "The records give the forms so found, but a film with no such start may have missed as much.", "In PBEsol, Quantum ESPRESSO's energies for each area differ from VASP's by 1.1% on average, in 82 of our bare films.", "On average over the 348 of our bare HfO2 films that had both, one-shot HSE06 differs from self-consistent HSE06 by 0.3% in the energy for each area, +0.05 eV (+0.6%) in the ionisation energy and +0.13 eV (+2.5%) in the gap.", "Another code, our DFT code, with its own PAW files, puts the polar, antipolar and tetragonal crystals' r²SCAN+rVV10 energies over the monoclinic's within 2.1 meV per cation of VASP's, and within 3.5%."], "thickness_at_the_crystal's_density_nm": 0.77, "r²SCAN+rVV10_phase": "Of the 32 bonds that its middle has as cut, it has broken 0, and it has made 0 new. As vectors they lie 0.14 Å from the crystal's, and have 155% of the differences between their lengths. The coordination there is 5.2. So it keeps its phase, but only while its symmetry is held. Without its symmetry, the lowest film that was found lies 0.08 eV a cell (14 meV per cation) lower in r²SCAN+rVV10, at the same lattice. Of the 32 bonds that that one's middle has as cut, it has broken 4, and it has made 0 new. As vectors they lie 0.37 Å from the crystal's, and have 176% of the differences between their lengths. The coordination there is 5.6. So it has left its phase, as it was cut. Of the compound's crystals that we calculated, each turned and strained to fit, the nearest to its middle is tetragonal (P4₂/nmc), with the atoms a root-mean-square 0.25 Å off, and the next is non-polar orthorhombic (Pbcn), at 0.30 Å. That is no close fit.", "energies": {"about": "The film's energy over that of its crystal, for the area of its two faces, so it's their mean.", "surface_energy_J_per_m2": {"r²SCAN+rVV10": 1.717, "r²SCAN": 1.442, "PBEsol": 1.397, "LDA": 1.692, "one-shot HSE06": 1.291, "HSE06": 1.288, "spread_as_percent_of_the_main_value": 25}, "the_compound's_usual_phase": "monoclinic (P2₁/c)", "the_film's_energy_over_that_phase's_crystal_meV_per_cation": {"r²SCAN+rVV10": 1036.0, "r²SCAN": 910.4, "PBEsol": 873.9, "LDA": 1009.4, "one-shot HSE06": 838.5, "HSE06": 835.9}, "its_own_crystal's_part_of_that_meV_per_cation": {"r²SCAN+rVV10": 127.8, "r²SCAN": 147.5, "PBEsol": 134.8, "LDA": 114.6, "one-shot HSE06": 155.5, "HSE06": 154.7}}, "r²SCAN+rVV10_stress": {"about": "The film's stress beyond its crystal's, as the mean of its two faces. It's positive where a face would shrink, and x is along the cell's first axis.", "surface_stress_N_per_m": {"xx": 2.09, "yy": 2.09, "xy": 0.01}}, "levels_eV": {"the_top's_vacuum_over_the_bottom's": {"r²SCAN+rVV10": 0.0, "r²SCAN": 0.0, "PBEsol": 0.0, "LDA": 0.0, "HSE06": 0.0}, "about_the_edges": "Against the vacuum beside each face. The film's own edges are its last filled and first empty levels, wherever in the film they lie. The crystal's edges are those of the bulk, placed by the mean potential at the middle layers' cations, so they leave out surface states and confinement.", "the_film's_own_edges": {"r²SCAN+rVV10": {"top": {"ionisation_energy": 7.69, "electron_affinity": 3.38}, "bottom": {"ionisation_energy": 7.69, "electron_affinity": 3.38}, "gap": 4.3}, "one-shot HSE06": {"top": {"ionisation_energy": 8.46, "electron_affinity": 2.9}, "bottom": {"ionisation_energy": 8.46, "electron_affinity": 2.9}, "gap": 5.57}, "HSE06": {"top": {"ionisation_energy": 8.42, "electron_affinity": 2.97}, "bottom": {"ionisation_energy": 8.42, "electron_affinity": 2.97}, "gap": 5.45}}, "the_crystal's_edges": {"r²SCAN+rVV10": {"top": {"ionisation_energy": 8.07, "electron_affinity": 2.9}, "bottom": {"ionisation_energy": 8.07, "electron_affinity": 2.9}, "gap": 5.17}, "one-shot HSE06": {"top": {"ionisation_energy": 8.79, "electron_affinity": 2.44}, "bottom": {"ionisation_energy": 8.79, "electron_affinity": 2.44}, "gap": 6.35}, "HSE06": {"top": {"ionisation_energy": 8.8, "electron_affinity": 2.55}, "bottom": {"ionisation_energy": 8.8, "electron_affinity": 2.55}, "gap": 6.25}}}, "r²SCAN+rVV10_structure": {"about": "Coordinations are Hoppe's effective ones, with their weighted bond lengths. An anion's charge is Bader's, with its hydrogens'. A face's anions are those down to 1.2 Å under its outer layer of cations.", "space_group_within_0.05_A": "P-4m2", "its_cut_leaves_two_like_faces": true, "the_crystal": {"coordination": 6.8, "bond_A": 2.143, "bader_charge_e": 2.67, "anions": ["8 O on 4 cations at 2.21 Å, -1.33 e"]}, "layers_of_cations_from_the_top": {"coordination": [4.5, 5.2, 4.5], "bond_A": [2.032, 2.068, 2.032], "bader_charge_e": [2.58, 2.64, 2.59]}, "spacings_between_them_A": [2.636, 2.636], "their_changes_from_the_crystal's_percent": [2.2, 2.2], "each_face's_anions_and_any_foreign_ones_inside": {"top": ["2 O on 2 cations at 2.01 Å, -1.26 e", "2 O on 4 cations at 2.24 Å, -1.32 e"], "bottom": ["2 O on 2 cations at 2.01 Å, -1.26 e", "2 O on 4 cations at 2.24 Å, -1.32 e"]}, "cell_A": [[5.042, 0.0, 0.0], [0.0, 5.042, 0.0], [0.0, 0.0, 21.1]], "fractional_positions": {"O": "0.2500 0.7500 0.6691; 0.7500 0.2500 0.6691; 0.2500 0.2500 0.5815; 0.7500 0.7500 0.5815; 0.2500 0.7500 0.5448; 0.7500 0.2500 0.5448; 0.2500 0.2500 0.4552; 0.7500 0.7500 0.4552; 0.2500 0.7500 0.4185; 0.7500 0.2500 0.4185; 0.7500 0.7500 0.3309; 0.2500 0.2500 0.3309", "Hf": "0.5000 0.0000 0.6249; 0.0000 0.5000 0.6249; 0.0000 0.0000 0.5000; 0.5000 0.5000 0.5000; 0.5000 0.0000 0.3751; 0.0000 0.5000 0.3751"}}, "run_times": ["a crystal's r²SCAN+rVV10 relaxation in VASP, with steps from PET-MAD, 6 runs (12 atoms): 264 to 519 s each on 8 vCPUs (AMD EPYC).", "a search of the faces with the learned potential PET-MAD, 2 runs (18 atoms): 124 to 298 s each on 16 vCPUs (Intel Xeon).", "a film's r²SCAN+rVV10 relaxation in VASP, with steps from PET-MAD, 3 runs (18 atoms): 201 to 1,675 s each on 8 vCPUs (AMD EPYC, Intel Xeon).", "relaxations with the learned potential PET-MAD (18 atoms): 38 s on 8 vCPUs (Intel Xeon).", "a film's single points in VASP, in r²SCAN+rVV10, r²SCAN, PBEsol and the LDA, with Bader's charges by critic2 (18 atoms): 364 s on 8 vCPUs (AMD EPYC).", "a film's one-shot HSE06 single point in VASP, after one in r²SCAN+rVV10 (18 atoms): 164 s on 16 vCPUs (AMD EPYC).", "a film's HSE06 single point in VASP, after one in r²SCAN+rVV10 (18 atoms): 474 s on 16 vCPUs (AMD EPYC).", "a crystal's single points in VASP, in r²SCAN+rVV10, r²SCAN, PBEsol and the LDA, with Bader's charges by critic2, 2 runs (12 atoms): 239 to 288 s each on 8 vCPUs (AMD EPYC).", "a crystal's one-shot HSE06 single point in VASP, after one in r²SCAN+rVV10, 3 runs (12 atoms): 135 to 173 s each on 8 vCPUs (AMD EPYC).", "a crystal's HSE06 single point in VASP, after one in r²SCAN+rVV10 (12 atoms): 555 s on 16 vCPUs (AMD EPYC).", "a crystal's HSE06 single point in VASP, after one in r²SCAN+rVV10, 2 runs (12 atoms): 583 to 947 s each on 32 vCPUs (AMD EPYC).", "a crystal's r²SCAN+rVV10 relaxation in VASP, with steps from PET-MAD, 3 runs (12 to 24 atoms): 415 to 482 s each on 16 vCPUs (AMD EPYC).", "a crystal's single points in VASP, in r²SCAN+rVV10, r²SCAN, PBEsol and the LDA, with Bader's charges by critic2 (12 atoms): 176 s on 16 vCPUs (AMD EPYC)."]}